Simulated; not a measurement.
{"series": "abstraction by a radical, as the face changes (reaction: H(g) + CH₃* → CH₂* + H₂(g); crystal: diamond; cover of the other sites: H; other atom's group: H; at a surface C atom)", "what_changes": "the face", "about": "These values are gathered from the members' own records, and the series may have further members that aren't given here. A pair of members is compared in the methods that have both. The methods disagree on it if two put it in opposite orders, each by more than any stated margin, and it's otherwise too close to tell if one is within that margin. Signs are counted likewise. A percentage is null where the mean size is within the margin. Agreement between methods doesn't show that they're right.", "quantities": [{"quantity": "the barrier from the lowest earlier minimum on the surface to the saddle, in eV", "methods_and_checks": ["Plane-wave PAW DFT on slabs in the DFT code, with no zero-point terms. A learned potential proposed the structures, r²SCAN+rVV10 converged them, and any other method is a single point on those. This sort of step missed our check against measurements. Against 3 measured activation energies for an H atom to take hydrogen from silicon or diamond, with zero-point terms added and the lowest of our mechanisms for each, r²SCAN+rVV10 was off by 0.15 eV on average (131% of their mean size), and too low in each. Most of that error is diamond's, as silicon has almost no barrier. RPBE has no dispersion term, so can put a state that dispersion binds, as it does a large adsorbed molecule, far too high. The methods' agreement is therefore also counted without it. A value “on a cluster” is a hybrid's on the slab, corrected to the named method on a cluster that is cut from it, and so isn't independent of that hybrid's."], "members": [{"member": "(001)-2×1", "r²SCAN+rVV10": 0.2, "HSE06-D3(BJ)": 0.29, "rev-vdW-DF2": 0.16, "RPBE": 0.18}, {"member": "(110)", "r²SCAN+rVV10": 0.13, "CCSD(T) on a cluster": 0.29, "HSE06-D3(BJ)": 0.17, "rev-vdW-DF2": 0.09, "RPBE": 0.06}, {"member": "(111)", "r²SCAN+rVV10": 0.32, "CCSD(T) on a cluster": 0.56, "HSE06-D3(BJ)": 0.4, "rev-vdW-DF2": 0.27, "RPBE": 0.26, "ωB97M-V on a cluster": 0.51}]}, {"quantity": "the largest rise on the whole way from the reactants to the products, any desorption included, in eV", "methods_and_checks": ["Plane-wave PAW DFT on slabs in the DFT code, with no zero-point terms. A learned potential proposed the structures, r²SCAN+rVV10 converged them, and any other method is a single point on those. This sort of step missed our check against measurements. Against 3 measured activation energies for an H atom to take hydrogen from silicon or diamond, with zero-point terms added and the lowest of our mechanisms for each, r²SCAN+rVV10 was off by 0.15 eV on average (131% of their mean size), and too low in each. Most of that error is diamond's, as silicon has almost no barrier. RPBE has no dispersion term, so can put a state that dispersion binds, as it does a large adsorbed molecule, far too high. The methods' agreement is therefore also counted without it. A value “on a cluster” is a hybrid's on the slab, corrected to the named method on a cluster that is cut from it, and so isn't independent of that hybrid's."], "members": [{"member": "(001)-2×1", "r²SCAN+rVV10": 0.2, "CCSD(T) on a cluster": 0.45, "HSE06-D3(BJ)": 0.29, "rev-vdW-DF2": 0.16, "RPBE": 0.26, "ωB97M-V": 0.42}, {"member": "(110)", "r²SCAN+rVV10": 0.13, "CCSD(T) on a cluster": 0.31, "HSE06-D3(BJ)": 0.17, "rev-vdW-DF2": 0.09, "RPBE": 0.1, "ωB97M-V": 0.29}, {"member": "(111)", "r²SCAN+rVV10": 0.32, "CCSD(T) on a cluster": 0.56, "HSE06-D3(BJ)": 0.4, "rev-vdW-DF2": 0.27, "RPBE": 0.34, "ωB97M-V on a cluster": 0.51}], "agreement": {"margin": 0.03, "all methods but CCSD(T) on a cluster and RPBE and ωB97M-V on a cluster": {"on_each_member's_sign": {"agree": 3, "disagree": 0}, "on_each_pair's_order": {"agree": 3, "disagree": 0}}, "all methods": {"on_each_member's_sign": {"agree": 3, "disagree": 0}, "on_each_pair's_order": {"agree": 3, "disagree": 0}}, "HSE06-D3(BJ) against r²SCAN+rVV10": {"on_each_member's_sign": {"agree": 3, "disagree": 0}, "on_each_pair's_order": {"agree": 3, "disagree": 0}, "mean_difference": 0.07, "mean_absolute_difference_as_percent_of_the_mean_size": 32.3, "mean_absolute_difference_in_changes_between_members_as_percent_of_their_mean_size": 26.3}, "rev-vdW-DF2 against r²SCAN+rVV10": {"on_each_member's_sign": {"agree": 3, "disagree": 0}, "on_each_pair's_order": {"agree": 3, "disagree": 0}, "mean_difference": -0.0433, "mean_absolute_difference_as_percent_of_the_mean_size": 20.0, "mean_absolute_difference_in_changes_between_members_as_percent_of_their_mean_size": 5.3}, "ωB97M-V against r²SCAN+rVV10": {"on_each_member's_sign": {"agree": 2, "disagree": 0}, "on_each_pair's_order": {"agree": 1, "disagree": 0}, "mean_difference": 0.19, "mean_absolute_difference_as_percent_of_the_mean_size": 115.2, "mean_absolute_difference_in_changes_between_members_as_percent_of_their_mean_size": 85.7}, "CCSD(T) on a cluster against r²SCAN+rVV10": {"on_each_member's_sign": {"agree": 3, "disagree": 0}, "on_each_pair's_order": {"agree": 3, "disagree": 0}, "mean_difference": 0.223, "mean_absolute_difference_as_percent_of_the_mean_size": 103.1, "mean_absolute_difference_in_changes_between_members_as_percent_of_their_mean_size": 36.8}, "RPBE against r²SCAN+rVV10": {"on_each_member's_sign": {"agree": 3, "disagree": 0}, "on_each_pair's_order": {"agree": 3, "disagree": 0}, "mean_difference": 0.0167, "mean_absolute_difference_as_percent_of_the_mean_size": 16.9, "mean_absolute_difference_in_changes_between_members_as_percent_of_their_mean_size": 47.4}}}, {"quantity": "the saddle's energy from the gas, in eV", "methods_and_checks": ["Plane-wave PAW DFT on slabs in the DFT code, with no zero-point terms. A learned potential proposed the structures, r²SCAN+rVV10 converged them, and any other method is a single point on those. This sort of step missed our check against measurements. Against 3 measured activation energies for an H atom to take hydrogen from silicon or diamond, with zero-point terms added and the lowest of our mechanisms for each, r²SCAN+rVV10 was off by 0.15 eV on average (131% of their mean size), and too low in each. Most of that error is diamond's, as silicon has almost no barrier. RPBE has no dispersion term, so can put a state that dispersion binds, as it does a large adsorbed molecule, far too high. The methods' agreement is therefore also counted without it. A value “on a cluster” is a hybrid's on the slab, corrected to the named method on a cluster that is cut from it, and so isn't independent of that hybrid's."], "members": [{"member": "(001)-2×1", "r²SCAN+rVV10": 0.11, "CCSD(T) on a cluster": 0.45, "HSE06-D3(BJ)": 0.29, "rev-vdW-DF2": 0.05, "RPBE": 0.26, "ωB97M-V": 0.42}, {"member": "(110)", "r²SCAN+rVV10": -0.05, "CCSD(T) on a cluster": 0.31, "HSE06-D3(BJ)": 0.13, "rev-vdW-DF2": -0.12, "RPBE": 0.1, "ωB97M-V": 0.29}, {"member": "(111)", "r²SCAN+rVV10": 0.21, "CCSD(T) on a cluster": 0.53, "HSE06-D3(BJ)": 0.37, "rev-vdW-DF2": 0.14, "RPBE": 0.34, "ωB97M-V on a cluster": 0.51}], "agreement": {"margin": 0.03, "all methods but CCSD(T) on a cluster and RPBE and ωB97M-V on a cluster": {"on_each_member's_sign": {"agree": 2, "disagree": 1}, "on_each_pair's_order": {"agree": 3, "disagree": 0}}, "all methods": {"on_each_member's_sign": {"agree": 2, "disagree": 1}, "on_each_pair's_order": {"agree": 3, "disagree": 0}}, "HSE06-D3(BJ) against r²SCAN+rVV10": {"on_each_member's_sign": {"agree": 2, "disagree": 1}, "on_each_pair's_order": {"agree": 3, "disagree": 0}, "mean_difference": 0.173, "mean_absolute_difference_as_percent_of_the_mean_size": 140.5, "mean_absolute_difference_in_changes_between_members_as_percent_of_their_mean_size": 7.7}, "rev-vdW-DF2 against r²SCAN+rVV10": {"on_each_member's_sign": {"agree": 3, "disagree": 0}, "on_each_pair's_order": {"agree": 3, "disagree": 0}, "mean_difference": -0.0667, "mean_absolute_difference_as_percent_of_the_mean_size": 54.1, "mean_absolute_difference_in_changes_between_members_as_percent_of_their_mean_size": 3.8}, "ωB97M-V against r²SCAN+rVV10": {"on_each_member's_sign": {"agree": 1, "disagree": 1}, "on_each_pair's_order": {"agree": 1, "disagree": 0}, "mean_difference": 0.325, "mean_absolute_difference_as_percent_of_the_mean_size": 406.2, "mean_absolute_difference_in_changes_between_members_as_percent_of_their_mean_size": 18.7}, "CCSD(T) on a cluster against r²SCAN+rVV10": {"on_each_member's_sign": {"agree": 2, "disagree": 1}, "on_each_pair's_order": {"agree": 3, "disagree": 0}, "mean_difference": 0.34, "mean_absolute_difference_as_percent_of_the_mean_size": 275.7, "mean_absolute_difference_in_changes_between_members_as_percent_of_their_mean_size": 15.4}, "RPBE against r²SCAN+rVV10": {"on_each_member's_sign": {"agree": 2, "disagree": 1}, "on_each_pair's_order": {"agree": 3, "disagree": 0}, "mean_difference": 0.143, "mean_absolute_difference_as_percent_of_the_mean_size": 116.2, "mean_absolute_difference_in_changes_between_members_as_percent_of_their_mean_size": 7.7}}}, {"quantity": "the adsorption energy, in eV", "methods_and_checks": ["Plane-wave PAW DFT on slabs in the DFT code, with no zero-point terms. A learned potential proposed the structures, r²SCAN+rVV10 converged them, and any other method is a single point on those. This sort of step missed our check against measurements. Against 3 measured activation energies for an H atom to take hydrogen from silicon or diamond, with zero-point terms added and the lowest of our mechanisms for each, r²SCAN+rVV10 was off by 0.15 eV on average (131% of their mean size), and too low in each. Most of that error is diamond's, as silicon has almost no barrier. RPBE has no dispersion term, so can put a state that dispersion binds, as it does a large adsorbed molecule, far too high. The methods' agreement is therefore also counted without it. A value “on a cluster” is a hybrid's on the slab, corrected to the named method on a cluster that is cut from it, and so isn't independent of that hybrid's."], "members": [{"member": "(001)-2×1", "r²SCAN+rVV10": -0.09, "CCSD(T) on a cluster": 0.06, "HSE06-D3(BJ)": 0.0, "rev-vdW-DF2": -0.11, "RPBE": 0.08, "ωB97M-V": 0.07}, {"member": "(110)", "r²SCAN+rVV10": -0.18, "CCSD(T) on a cluster": 0.02, "HSE06-D3(BJ)": -0.04, "rev-vdW-DF2": -0.21, "RPBE": 0.04, "ωB97M-V": 0.06}, {"member": "(111)", "r²SCAN+rVV10": -0.12, "CCSD(T) on a cluster": -0.02, "HSE06-D3(BJ)": -0.03, "rev-vdW-DF2": -0.13, "RPBE": 0.07, "ωB97M-V on a cluster": 0.0}], "agreement": {"margin": 0.03, "all methods but CCSD(T) on a cluster and RPBE and ωB97M-V on a cluster": {"on_each_member's_sign": {"agree": 0, "disagree": 2, "too_close_to_tell": 1}, "on_each_pair's_order": {"agree": 0, "disagree": 0, "too_close_to_tell": 3}}, "all methods": {"on_each_member's_sign": {"agree": 0, "disagree": 3}, "on_each_pair's_order": {"agree": 0, "disagree": 1, "too_close_to_tell": 2}}, "HSE06-D3(BJ) against r²SCAN+rVV10": {"on_each_member's_sign": {"agree": 1, "disagree": 0, "too_close_to_tell": 2}, "on_each_pair's_order": {"agree": 1, "disagree": 0, "too_close_to_tell": 2}, "mean_difference": 0.107, "mean_absolute_difference_as_percent_of_the_mean_size": 82.1, "mean_absolute_difference_in_changes_between_members_as_percent_of_their_mean_size": 55.6}, "rev-vdW-DF2 against r²SCAN+rVV10": {"on_each_member's_sign": {"agree": 3, "disagree": 0}, "on_each_pair's_order": {"agree": 2, "disagree": 0, "too_close_to_tell": 1}, "mean_difference": -0.02, "mean_absolute_difference_as_percent_of_the_mean_size": 15.4, "mean_absolute_difference_in_changes_between_members_as_percent_of_their_mean_size": 22.2}, "ωB97M-V against r²SCAN+rVV10": {"on_each_member's_sign": {"agree": 0, "disagree": 2}, "on_each_pair's_order": {"agree": 0, "disagree": 0, "too_close_to_tell": 1}, "mean_difference": 0.2, "mean_absolute_difference_as_percent_of_the_mean_size": 148.1, "mean_absolute_difference_in_changes_between_members_as_percent_of_their_mean_size": 88.9}, "CCSD(T) on a cluster against r²SCAN+rVV10": {"on_each_member's_sign": {"agree": 0, "disagree": 1, "too_close_to_tell": 2}, "on_each_pair's_order": {"agree": 1, "disagree": 1, "too_close_to_tell": 1}, "mean_difference": 0.15, "mean_absolute_difference_as_percent_of_the_mean_size": 115.4, "mean_absolute_difference_in_changes_between_members_as_percent_of_their_mean_size": 111.1}, "RPBE against r²SCAN+rVV10": {"on_each_member's_sign": {"agree": 0, "disagree": 3}, "on_each_pair's_order": {"agree": 1, "disagree": 0, "too_close_to_tell": 2}, "mean_difference": 0.193, "mean_absolute_difference_as_percent_of_the_mean_size": 148.7, "mean_absolute_difference_in_changes_between_members_as_percent_of_their_mean_size": 55.6}}}, {"quantity": "the reaction energy, in eV", "methods_and_checks": ["Plane-wave PAW DFT on slabs in the DFT code, with no zero-point terms. A learned potential proposed the structures, r²SCAN+rVV10 converged them, and any other method is a single point on those. This sort of step missed our check against measurements. Against 3 measured activation energies for an H atom to take hydrogen from silicon or diamond, with zero-point terms added and the lowest of our mechanisms for each, r²SCAN+rVV10 was off by 0.15 eV on average (131% of their mean size), and too low in each. Most of that error is diamond's, as silicon has almost no barrier. RPBE has no dispersion term, so can put a state that dispersion binds, as it does a large adsorbed molecule, far too high. The methods' agreement is therefore also counted without it. A value “on a cluster” is a hybrid's on the slab, corrected to the named method on a cluster that is cut from it, and so isn't independent of that hybrid's."], "members": [{"member": "(001)-2×1", "CCSD(T) on a cluster": -0.18, "HSE06-D3(BJ)": -0.13, "rev-vdW-DF2": -0.36, "ωB97M-V": -0.15}, {"member": "(110)", "r²SCAN+rVV10": -0.61, "CCSD(T) on a cluster": -0.42, "HSE06-D3(BJ)": -0.4, "rev-vdW-DF2": -0.63, "RPBE": -0.63}, {"member": "(111)", "r²SCAN+rVV10": -0.34, "CCSD(T) on a cluster": -0.18, "HSE06-D3(BJ)": -0.13, "rev-vdW-DF2": -0.34, "RPBE": -0.36, "ωB97M-V on a cluster": -0.15}]}]}